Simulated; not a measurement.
{"formula": "Na2Ti2As2O", "space_group": "I4/mmm", "property": "the elastic constants, and the bulk, shear and Young's moduli, in a hybrid", "method": {"name": "small strains in a hybrid, starting from the crystal as relaxed in PBE0", "program": "dft", "run_in": "PBE0", "in_general": "The crystal is strained slightly along each independent direction, in the hybrid that relaxed it and its own magnetic order. Each cell's atoms are relaxed on a coarse k-mesh, and r²SCAN's change of stress on a fine one corrects for that, except in a magnetic or correlated insulator, or where a strain nearly closes r²SCAN's gap. The moduli are Hill's means at 0 K. The DFT code relaxes the crystal and each strained cell's atoms, and gives the stresses. Our own scripts combine them and fit the constants."}, "caution": "Some of these results are doubtful; see the notes after them.", "values": {"bulk_modulus_in_GPa": null, "shear_modulus_in_GPa": null, "Young's_modulus_in_GPa": null}, "structure": {"cell": {"a": 4.058, "c": 15.261}, "sites": [["Na", "4e", 0, 0, 0.1819], ["Ti", "4c", 0, 0.5, 0], ["As", "4e", 0, 0, 0.3826], ["O", "2a", 0, 0, 0]], "relaxed_in": "PBE0", "starting_structure": "a calculated one from the Materials Project"}, "notes_on_the_results": {"notes": ["There are no reliable elastic constants in PBE0. A strained cell lies 4.8 meV per atom lower than it would if its stress were linear in the strain, so the stresses give no reliable elastic constants. That can happen where a strain lets an open shell's orbitals or spins settle into another state, or where the crystal is near an instability.", "A linear fit to the stresses all the same gives, in GPa, C₁₁ = 161, C₁₂ = 74.4, C₁₃ = 23.3, C₃₃ = 84.2, C₄₄ = 28.7, C₆₆ = 77.4 (atoms relaxed under strains of about 1%, x along a and y in the plane of a and b, averaged over magnetic domains). Hill's mean of those gives a bulk modulus of 66.2 GPa and a shear modulus of 42.4 GPa. These numbers may be far off, and don't count as results."]}, "run_times": {"this_calculation": ["PBE0 relaxation in a fixed cell for the elastic constants, 9 runs (28 atoms, 18 k-points, spin-polarised): from 71 s (5 steps) to 2.5 min (8 steps) on 32 vCPUs, summing to 17 min."]}}